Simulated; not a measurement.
{"formula": "BiCuPdSe3", "space_group": "P2_12_12_1", "property": "point defect", "of": {"defect": "interstitial H"}, "method": {"name": "r²SCAN supercell at one k-point, searched from several starting structures in PBEsol, corrected for its size, and set against HSE06's band edges", "program": "VASP 6.6.1, with our DFT code for the band edges and the permittivity, and pydefect 0.10.1 for the correction", "known_error": "Hydrogen's levels were 0.07 eV from measured ones on average in eight semiconductors; formation energies were 0.5 eV off for Schottky and Frenkel pairs, nearly all in halides, and a like calculation of neutral oxygen vacancies was 0.8 eV off."}, "notes": ["H₂ is taken as no richer than at 1000 K and 1 bar, and all else is at 0 K.", "The remaining notes are on the crystal's structure and ground state.", "r²SCAN puts Cu's and Ag's filled d levels too high, so such a compound's gap is typically 0.6 to 1.1 eV too narrow, and can close."], "caution": "Some of these results are doubtful; see the notes after them.", "structure": {"cell": {"a": 5.125, "b": 8.054, "c": 13.437}, "sites": [["Bi", "4a", 0.0879, 0.1216, 0.1326], ["Cu", "4a", 0.0301, 0.1147, 0.4393], ["Pd", "4a", 0.0068, 0.6342, 0.7503], ["Se", "4a", 0.2284, 0.1331, 0.9124], ["Se", "4a", 0.2331, 0.6331, 0.9142], ["Se", "4a", 0.2463, 0.3822, 0.7026]], "relaxed_in": "r²SCAN", "starting_structure": "a measured one from the Crystallography Open Database"}, "values": {"host_band_gap_eV": 1.0, "stable_charges": [1, -1], "further_charges_may_be_stable": true, "transition_levels": [{"charges": "+1/-1", "above_valence_band_eV": 0.93, "below_conduction_band_eV": 0.07}], "formation_energy_with_fermi_level_at_valence_band_top_eV": {"+1": 0.74, "-1": 2.6}, "formation_energy_with_fermi_level_in_mid_gap_eV": 1.24, "growth_for_these_energies": {"favours_the_defect": "most", "chemical_potentials_from_elements_at_0_K_eV": {"H": -0.71}, "in_equilibrium_with": ["H₂ gas at 1000 K and 1 bar"]}}, "ground_state": {"method": "r²SCAN", "program": "our DFT code", "energy_above_hull_meV_per_atom": 0, "magnetic_order": "none"}, "notes_on_the_results": {"notes": ["Charges from +1 to −1 were calculated, in a supercell of 48 atoms whose images lie 9.5 Å apart. There, at one mean-value k-point, away from Γ, VASP relaxed twelve defect structures with PBEsol, and then, with r²SCAN, the best at each charge that the defect held. A relaxation stops, often at its first step in the second functional, once it is predicted to gain under 4 meV more in the first or 8 meV in the second, and that gain is counted. One that runs out of steps may have up to 50 meV left. The size correction (after Kumagai and Oba) uses a static permittivity of 29 to 35 by axis, from our DFT code's perturbation theory with r²SCAN. That functional gives this crystal a direct gap of only 0.53 eV, so the permittivity is a rough one, from a coarse k-mesh that avoids the points of high symmetry.", "Aligned by the mean electrostatic potential, HSE06's valence-band top lies 0.43 eV below r²SCAN's, and its conduction-band bottom 0.09 eV above r²SCAN's, whose gap is 0.48 eV with the supercell's settings. These values leave out spin–orbit coupling, which narrows the ground state's gap by 0.09 eV. Unless it is said below, a deep level stays put while those edges move, so its depth changes by that edge's shift.", "The level (+1/−1) takes more than one electron at once, but there the charge 0 lies 0.07 eV higher by a hydrogen-like estimate, so near that a negative U isn't shown.", "At a charge of +1, it has 1 Se at 1.51 Å and 1 Cu at 1.81 Å. At a charge of −1, it has 1 Pd at 1.72 Å and 1 Bi at 1.99 Å.", "The level (+1/−1) lies so near the conduction-band bottom that the charge −1 may not be stable. Only its likeliest places were calculated, so a lower one may have been missed. Only the nearest neighbours are listed, so longer bonds may be left out.", "The remaining notes are on the crystal's structure and ground state.", "The ground state's band edges weren't searched for again with spin–orbit coupling, so its gap with that may be too wide."]}, "run_times": {"this_property": ["Our DFT code, HSE06 single point with band energies (24 atoms, 30 k-points, bands at 9 k-points): 12 min on 32 vCPUs (AMD EPYC).", "Our DFT code, r²SCAN single point with band energies (24 atoms, 54 k-points, bands at 4 k-points): 23 s on 16 vCPUs (AMD EPYC).", "Our DFT code, r²SCAN DFPT permittivity and Born charges with their ground state (24 atoms, 30 k-points): 36 min on 16 vCPUs (AMD EPYC).", "Our DFT code, r²SCAN DFPT Γ-point phonons with their ground state (24 atoms, 30 k-points): 6.2 h on 16 vCPUs (AMD EPYC).", "pydefect, finite-size charge corrections, 12 runs: 2 to 3 s each on 4 vCPUs (AMD EPYC), summing to 25 s.", "Its runs, timed or not, include those on the perfect crystal, and any on an element, but not those behind its hull of competing phases."]}}